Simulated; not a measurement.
{"formula": "BiTeCl", "space_group": "P6_3mc", "property": "relaxed structure and ground state", "method": {"name": "PBE", "program": "dft", "in_general": "The crystal is relaxed with density functional theory in a plane-wave PAW code, using PBE, a GGA functional, with spin. DFT starts from a learned potential's guess (PET-MAD or PET-OMat) where that lies near the starting structure, and from the starting structure too where the guess goes far. A few collinear magnetic orders are tried wherever a moment survives, and the relaxation keeps the starting symmetry unless such an order lowers it. All this is at 0 K, for perfectly ordered crystals, without zero-point energy, spin–orbit coupling, a Hubbard U or long-range dispersion forces.", "caveats": ["Spin–orbit coupling, which is left out, may narrow or close this gap. In our tests on 266 insulators with bismuth, pooled over methods from PBE and r²SCAN to hybrids and G₀W₀, it took 0.45 eV off the gap in the median, and up to 1.7."]}, "values": {"volume_Å3_per_atom": 37.41, "density_g_per_cm3": 5.5, "formation_energy_eV_per_atom": -0.626, "band_gap_eV": 1.5, "least_direct_gap_eV": 1.62, "magnetic_order": "none"}, "structure": {"cell": {"a": 4.306, "c": 13.978}, "sites": [["Bi", "2b", "1/3", "2/3", 0], ["Te", "2b", "1/3", "2/3", 0.3742], ["Cl", "2a", 0, 0, 0.1185]], "relaxed_in": "PBE", "starting_structure": "a calculated one from the Materials Project", "before_relaxation": {"space_group": "P6_3mc", "cell": {"a": 4.284, "c": 13.09}, "sites": [["Bi", "2b", "1/3", "2/3", 0], ["Te", "2b", "1/3", "2/3", 0.3668], ["Cl", "2a", 0, 0, 0.126]]}}, "notes_on_the_results": {"notes": ["Relaxed BiTeCl: space group P6_3mc, 6 atoms in the primitive cell, 37.41 Å³ per atom, 5.50 g/cm³", "Neighbours: Bi has 3 Cl at 2.99 Å and 3 Te at 3.05 Å. Te has 3 Bi at 3.05 Å. Cl has 3 Bi at 2.99 Å.", "The strongest bonds, judged by their lengths, form layers, and the shortest contact between those is Te–Cl at 4.35 Å.", "Formation energy: −0.626 eV per atom, from rhombohedral Bi (space group R-3m), trigonal Te (space group P3_121) and Cl₂ molecules.", "Magnetism: no moments survive from a start with parallel spins.", "Band gap (PBE): 1.50 eV, indirect, from a point near k = (0.06, 0.05, 0) to Γ. At their nearest, the two edges' k-points lie 0.16 Å⁻¹ apart. The least direct gap is 1.62 eV, at Γ. Spin–orbit coupling, which is left out, may narrow or close this gap. In our tests on 266 insulators with bismuth, pooled over methods from PBE and r²SCAN to hybrids and G₀W₀, it took 0.45 eV off the gap in the median, and up to 1.7. Here k is in the reciprocal axes of the conventional cell."]}, "run_times": {"this_calculation": ["PBE single point (6 atoms, 54 k-points, spin-polarised): 11 s on 4 vCPUs (AMD EPYC).", "PBE relaxation, 3 runs (6 atoms): from 7 s (54 k-points, 2 steps) to 11 s (54 k-points, 8 steps) on 4 vCPUs (AMD EPYC), summing to 27 s.", "PBE single point with band energies, 3 runs (6 atoms, 54 k-points): from 4 s (bands at 13 k-points) to 19 s (bands at 47 k-points) on 4 vCPUs (AMD EPYC), summing to 27 s.", "Together these used 4.3 vCPU-minutes."]}}